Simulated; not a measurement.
{"material": "amorphous Hf₇₄La₂₆ oxynitride with 27% N", "nominal_atomic_percent": {"Hf": 27.95, "La": 9.82, "N": 16.8, "O": 45.43}, "how_its_cells_were_made": "The learned potential PET-MAD-S 1.6 cooled 6 melts of about 99 atoms (starting temperature 4500 K) at 98 to 99 K/ps, with its pressure corrected to DFT's, to 45% of their starting temperature, and then to 300 K in a few ps. VASP, in r²SCAN+rVV10 without spin, then relaxed each glass's atoms and volume at 0 K. Springs kept the hot anions from pairing. So fast a quench leaves more disorder than a real glass has, and the composition may really crystallise or unmix.", "cell": "Number 6 of 6. One cell's values scatter about the glass's.", "atoms_in_the_cell": {"Hf": 28, "La": 9, "N": 17, "O": 44}, "structure": {"method": "A learned potential's quench, last relaxed in r²SCAN+rVV10 by our DFT code.", "cubic_cell_side_angstrom": 11.022, "positions_angstrom": {"Hf": [[7.63, 4.68, 9.67], [6.06, 2.44, 0.11], [9.04, 1.39, 10.12], [1.98, 2.67, 6.07], [0.03, 4.05, 0.71], [3.65, 8.5, 4.97], [7.09, 2.56, 7.43], [9.61, 7.0, 0.77], [7.43, 9.79, 0.63], [4.47, 5.4, 10.41], [10.71, 8.88, 4.23], [1.29, 1.23, 9.38], [4.47, 0.56, 5.9], [6.79, 7.48, 8.37], [1.35, 7.4, 9.91], [7.04, 8.79, 5.26], [5.26, 11.0, 2.84], [3.95, 2.91, 8.71], [1.68, 0.29, 3.83], [3.78, 8.15, 8.01], [0.09, 9.77, 0.79], [0.84, 6.65, 6.21], [8.05, 5.52, 5.91], [8.2, 3.98, 1.88], [6.7, 10.55, 8.68], [1.47, 9.94, 6.62], [9.85, 1.08, 6.52], [6.5, 3.03, 4.34]], "La": [[5.86, 6.55, 2.38], [3.63, 10.22, 11.01], [4.3, 5.33, 6.03], [3.55, 3.16, 2.39], [1.97, 6.82, 2.27], [9.8, 8.97, 8.33], [10.89, 4.27, 4.04], [10.7, 4.28, 8.27], [9.1, 0.73, 3.11]], "N": [[1.87, 9.29, 4.47], [5.34, 9.82, 4.65], [8.14, 6.08, 7.97], [10.51, 8.25, 10.43], [6.84, 0.56, 10.4], [8.69, 3.1, 8.46], [5.43, 7.4, 6.86], [2.4, 0.68, 5.8], [2.75, 7.28, 6.41], [6.62, 4.08, 6.19], [10.94, 8.5, 6.3], [6.51, 4.61, 0.78], [6.01, 3.24, 9.13], [10.76, 11.02, 5.16], [10.96, 2.51, 10.26], [5.06, 1.56, 4.22], [9.34, 10.84, 0.46]], "O": [[10.06, 5.3, 6.04], [8.67, 0.35, 8.25], [1.36, 0.05, 10.97], [4.0, 2.7, 6.64], [1.47, 4.32, 2.09], [7.27, 2.37, 2.56], [7.19, 6.9, 4.68], [4.85, 1.39, 1.3], [3.18, 10.96, 2.54], [1.81, 2.87, 8.17], [8.13, 1.71, 5.56], [9.4, 5.15, 10.6], [1.94, 8.55, 0.61], [7.86, 7.79, 1.2], [3.63, 9.78, 6.74], [8.19, 4.42, 3.93], [3.33, 1.06, 9.4], [8.69, 9.32, 4.3], [3.77, 4.88, 8.5], [7.24, 10.72, 2.42], [7.57, 9.17, 7.14], [3.92, 5.91, 1.24], [10.64, 8.12, 2.13], [1.72, 2.41, 3.94], [0.52, 6.48, 8.26], [3.99, 3.42, 10.84], [3.97, 7.0, 3.73], [3.41, 7.13, 9.76], [5.87, 0.83, 7.36], [0.14, 10.56, 2.68], [8.13, 2.85, 0.06], [9.86, 5.36, 2.01], [0.43, 6.76, 4.19], [5.41, 9.42, 1.27], [6.17, 6.27, 9.83], [1.88, 4.69, 5.64], [5.15, 4.38, 3.69], [0.89, 5.84, 0.06], [10.94, 2.71, 6.26], [10.01, 2.85, 2.09], [5.1, 9.36, 9.05], [7.65, 8.95, 9.68], [0.28, 0.19, 7.96], [1.85, 9.03, 8.57]]}}, "density": {"method": "The volume that VASP's r²SCAN+rVV10 gave after the learned potential's quench.", "known_error": "It was 4% from the measured density (root mean square) in 45 oxide glasses and dense films.", "g_per_cm3": 8.92}, "thermal_conductivity": {"method": "Calculated by the harmonic theory of Allen and Feldman, in r²SCAN+rVV10 without spin, by our plane-wave PAW DFT code. That relaxed the cell's atoms again at its volume, to 0.003 eV/Å, and found its force constants by perturbation theory, at 500 eV and Γ. They were interpolated to 4×4×4 wavevectors, with the long-ranged forces of the Born charges. A mode's diffusivity sums its couplings to the others by the heat flux, and we gave that sum's delta function a Gaussian's standard deviation of 1 meV, which is four spacings of the lower half of the modes. The modes have Bose–Einstein statistics, and the structure is frozen at every temperature. Anharmonicity, the long free paths of sound waves, any electrons' heat and a film's interfaces are left out.", "known_error": "It usually reads low, and it failed its check on films. For about 55 bulk oxide glasses at room temperature, it gave a median 0.8 of the measured value, and 0.65 to 1.1 for eight in ten. About a quarter of those were measured as diffusivities, which we multiplied by our own heat capacities. For 19 oxide and nitride films the median was 0.8 too, but that range was 0.5 to 1.6, and it predicted the changes between one laboratory's films no better than assuming none. In–Zn and In–Ga–Zn oxides read 0.45 to 0.75, and no oxide of Hf or Zr could be checked. Other temperatures are nearly unchecked, and the cold values can be much lower still, as Si₃N₄'s was at 100 K.", "at_300_k_w_per_m_k": 0.754, "along_x_y_and_z_at_300_k_w_per_m_k": [0.764, 0.742, 0.757], "by_temperature_w_per_m_k": {"100 K": 0.395, "150 K": 0.531, "200 K": 0.632, "250 K": 0.704, "300 K": 0.754, "400 K": 0.817, "500 K": 0.851, "600 K": 0.871}}, "dielectric_response": {"method": "Perturbation theory in r²SCAN+rVV10 by our DFT code, on a shifted 2×2×2 mesh, with the ions' part from the harmonic modes at Γ. One soft mode can dominate that part in a cell.", "known_error": "These weren't themselves checked against measurements. In 356 oxide cells both constants were a median 2% above those of a method in VASP, whose static constant erred by about 25% against measured oxides. That one was 1.6 to 1.8 times too high for five of nine films with much La or Zr, and only 0.4 to 0.6 of the four highest measured constants, those of Nb₂O₅, SrTa₂O₆, LaLuO₃ and a bismuth borate.", "electronic_dielectric_constant": 5.19, "static_dielectric_constant": 26.1, "mean_born_charges_e": {"Hf": 4.78, "La": 4.35, "N": -3.25, "O": -2.68}}, "run_times": ["r²SCAN+rVV10 relaxation, perturbation theory with a field and Allen–Feldman sums in our DFT code (98 atoms): 952 s on 16 vCPUs (Intel Xeon)."]}